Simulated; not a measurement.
{"formula": "ScNiGe", "space_group": "Pnma", "property": "shifts of the vibrations at Γ with pressure", "method": {"name": "harmonic modes at Γ, from force constants by perturbation theory in r²SCAN, in cells with 2% less and more volume, with the shape and atoms relaxed", "program": "The DFT code, with our own scripts for the modes and their slopes", "known_error": "In our only test on a metal, Sb, the slope was nearly twice the measured one, while in 14 insulators without moments, half of 62 measured slopes, all under 10 cm⁻¹ per GPa, were met within 0.4."}, "notes": ["A Grüneisen parameter is −d ln ν/d ln V, and a slope is that times the frequency over the bulk modulus, both at zero pressure and 0 K.", "In our tests, two codes' Grüneisen parameters differed by up to 0.15 for lines above 170 cm⁻¹, and mostly by up to 0.4 for those from 90 to 150, and none under 90 was compared. For a line near 90 cm⁻¹ that pressure softens fast, they were −5.9 and −4.4.", "In our tests on 20 non-magnetic metals in r²SCAN, 1.5 times the k-points along each axis changed the highest line's Grüneisen parameter by 3% or less in 18, and by 10 and 14% in the other two.", "The k-points can move a metal's low modes far: in our tests a denser mesh raised one by half in one metal, and made a large imaginary one real in another."], "caution": "Some of these results are doubtful; see the notes after them.", "structure": {"cell": {"a": 6.464, "b": 4.064, "c": 7.034}, "sites": [["Sc", "4c", 0.0063, 0.25, 0.2078], ["Ni", "4c", 0.3126, 0.25, 0.9207], ["Ge", "4c", 0.2044, 0.25, 0.5927]], "relaxed_in": "r²SCAN", "starting_structure": "a calculated one from the Materials Project"}, "values": {"highest_mode_slope_cm-1_per_GPa": 4.0, "highest_mode_gruneisen_parameter": 1.8, "least_gruneisen_parameter_of_modes_from_50_cm-1": 0.6, "modes": [{"frequency_cm-1": 94, "symmetry": "Ag", "allowed_in": "Raman", "gruneisen_parameter": 0.6, "slope_cm-1_per_GPa": 0.4, "kinetic_energy_and_motion": "Ni 61%, Ge 38%"}, {"frequency_cm-1": 111, "symmetry": "B3g", "allowed_in": "Raman", "gruneisen_parameter": 1.7, "slope_cm-1_per_GPa": 1.4, "kinetic_energy_and_motion": "Ni 59%, Ge 41%"}, {"frequency_cm-1": 115, "symmetry": "B1g", "allowed_in": "Raman", "gruneisen_parameter": 1.2, "slope_cm-1_per_GPa": 1.1, "kinetic_energy_and_motion": "Ge 47%, Ni 39%"}, {"frequency_cm-1": 117, "symmetry": "Ag", "allowed_in": "Raman", "gruneisen_parameter": 1.5, "slope_cm-1_per_GPa": 1.4, "kinetic_energy_and_motion": "Ge 62%, Ni 22%, Sc 16%"}, {"frequency_cm-1": 118, "symmetry": "B2g", "allowed_in": "Raman", "gruneisen_parameter": 1.3, "slope_cm-1_per_GPa": 1.2, "kinetic_energy_and_motion": "Ni 70%, Ge 20%"}, {"frequency_cm-1": 123, "symmetry": "Au", "allowed_in": "neither Raman nor infrared", "gruneisen_parameter": 1.5, "slope_cm-1_per_GPa": 1.4, "kinetic_energy_and_motion": "Ni 55%, Ge 41%"}, {"frequency_cm-1": 126, "symmetry": "B1u", "allowed_in": "infrared", "gruneisen_parameter": 1.1, "slope_cm-1_per_GPa": 1.0, "kinetic_energy_and_motion": "Ge 55%, Ni 42%"}, {"frequency_cm-1": 132, "symmetry": "B3u", "allowed_in": "infrared", "gruneisen_parameter": 2.5, "slope_cm-1_per_GPa": 2.5, "kinetic_energy_and_motion": "Ni 61%, Ge 26%; stretches Ni–Ge"}, {"frequency_cm-1": 143, "symmetry": "Ag", "allowed_in": "Raman", "gruneisen_parameter": 1.6, "slope_cm-1_per_GPa": 1.8, "kinetic_energy_and_motion": "Ni 58%, Ge 21%, Sc 21%; stretches Ni–Ge"}, {"frequency_cm-1": 146, "symmetry": "B1u", "allowed_in": "infrared", "gruneisen_parameter": 2.3, "slope_cm-1_per_GPa": 2.6, "kinetic_energy_and_motion": "Ni 59%, Ge 32%; stretches Ni–Ge"}, {"frequency_cm-1": 160, "symmetry": "B2g", "allowed_in": "Raman", "gruneisen_parameter": 1.5, "slope_cm-1_per_GPa": 1.9, "kinetic_energy_and_motion": "Ge 59%, Sc 29%"}, {"frequency_cm-1": 176, "symmetry": "Ag", "allowed_in": "Raman", "gruneisen_parameter": 2.22, "slope_cm-1_per_GPa": 3.0, "kinetic_energy_and_motion": "Sc 99%"}, {"frequency_cm-1": 183, "symmetry": "B3u", "allowed_in": "infrared", "gruneisen_parameter": 2.1, "slope_cm-1_per_GPa": 2.9, "kinetic_energy_and_motion": "Sc 84%"}, {"frequency_cm-1": 189, "symmetry": "B2g", "allowed_in": "Raman", "gruneisen_parameter": 1.96, "slope_cm-1_per_GPa": 2.8, "kinetic_energy_and_motion": "Ge 75%, Ni 22%; stretches Ni–Ge"}, {"frequency_cm-1": 190, "symmetry": "B1g", "allowed_in": "Raman", "gruneisen_parameter": 1.65, "slope_cm-1_per_GPa": 2.4, "kinetic_energy_and_motion": "Sc 57%, Ni 41%"}, {"frequency_cm-1": 194, "symmetry": "B3u", "allowed_in": "infrared", "gruneisen_parameter": 1.42, "slope_cm-1_per_GPa": 2.1, "kinetic_energy_and_motion": "Ge 51%, Ni 38%"}, {"frequency_cm-1": 200, "symmetry": "B2g", "allowed_in": "Raman", "gruneisen_parameter": 1.83, "slope_cm-1_per_GPa": 2.8, "kinetic_energy_and_motion": "Ni 80%; stretches Ni–Ge"}, {"frequency_cm-1": 201, "symmetry": "B3g", "allowed_in": "Raman", "gruneisen_parameter": 1.84, "slope_cm-1_per_GPa": 2.8, "kinetic_energy_and_motion": "Sc 95%"}, {"frequency_cm-1": 205, "symmetry": "Au", "allowed_in": "neither Raman nor infrared", "gruneisen_parameter": 1.69, "slope_cm-1_per_GPa": 2.6, "kinetic_energy_and_motion": "Sc 96%"}, {"frequency_cm-1": 213, "symmetry": "B2u", "allowed_in": "infrared", "gruneisen_parameter": 2.01, "slope_cm-1_per_GPa": 3.3, "kinetic_energy_and_motion": "Sc 59%, Ni 41%"}, {"frequency_cm-1": 215, "symmetry": "B3u", "allowed_in": "infrared", "gruneisen_parameter": 2.09, "slope_cm-1_per_GPa": 3.4, "kinetic_energy_and_motion": "Ni 59%, Ge 25%, Sc 15%; stretches Ni–Ge"}, {"frequency_cm-1": 215, "symmetry": "B1u", "allowed_in": "infrared", "gruneisen_parameter": 2.1, "slope_cm-1_per_GPa": 3.4, "kinetic_energy_and_motion": "Sc 60%, Ni 28%"}, {"frequency_cm-1": 226, "symmetry": "B3u", "allowed_in": "infrared", "gruneisen_parameter": 1.88, "slope_cm-1_per_GPa": 3.2, "kinetic_energy_and_motion": "Sc 51%, Ge 46%"}, {"frequency_cm-1": 227, "symmetry": "B2g", "allowed_in": "Raman", "gruneisen_parameter": 1.66, "slope_cm-1_per_GPa": 2.9, "kinetic_energy_and_motion": "Sc 77%"}, {"frequency_cm-1": 243, "symmetry": "Ag", "allowed_in": "Raman", "gruneisen_parameter": 1.99, "slope_cm-1_per_GPa": 3.7, "kinetic_energy_and_motion": "Sc 61%, Ge 31%"}, {"frequency_cm-1": 245, "symmetry": "B1u", "allowed_in": "infrared", "gruneisen_parameter": 1.9, "slope_cm-1_per_GPa": 3.5, "kinetic_energy_and_motion": "Ge 54%, Ni 37%; stretches Ni–Ge"}, {"frequency_cm-1": 250, "symmetry": "Ag", "allowed_in": "Raman", "gruneisen_parameter": 1.98, "slope_cm-1_per_GPa": 3.8, "kinetic_energy_and_motion": "Ni 49%, Ge 48%; stretches Ni–Ge"}, {"frequency_cm-1": 263, "symmetry": "Au", "allowed_in": "neither Raman nor infrared", "gruneisen_parameter": 1.76, "slope_cm-1_per_GPa": 3.5, "kinetic_energy_and_motion": "Ge 57%, Ni 43%; stretches Ni–Ge"}, {"frequency_cm-1": 265, "symmetry": "B1u", "allowed_in": "infrared", "gruneisen_parameter": 1.68, "slope_cm-1_per_GPa": 3.4, "kinetic_energy_and_motion": "Sc 92%"}, {"frequency_cm-1": 267, "symmetry": "B3g", "allowed_in": "Raman", "gruneisen_parameter": 1.7, "slope_cm-1_per_GPa": 3.4, "kinetic_energy_and_motion": "Ge 55%, Ni 40%; stretches Ni–Ge"}, {"frequency_cm-1": 270, "symmetry": "B2g", "allowed_in": "Raman", "gruneisen_parameter": 1.89, "slope_cm-1_per_GPa": 3.9, "kinetic_energy_and_motion": "Sc 71%, Ge 28%"}, {"frequency_cm-1": 271, "symmetry": "B2u", "allowed_in": "infrared", "gruneisen_parameter": 1.63, "slope_cm-1_per_GPa": 3.4, "kinetic_energy_and_motion": "Ge 59%, Ni 26%, Sc 15%; stretches Ni–Ge"}, {"frequency_cm-1": 289, "symmetry": "B1g", "allowed_in": "Raman", "gruneisen_parameter": 1.8, "slope_cm-1_per_GPa": 4.0, "kinetic_energy_and_motion": "Ge 51%, Sc 29%, Ni 20%; stretches Ni–Ge"}], "bulk_modulus_GPa": 132, "percent_change_of_axes_for_1_percent_of_volume": {"a": 0.43, "b": 0.29, "c": 0.28}}, "ground_state": {"method": "r²SCAN", "program": "dft", "energy_above_hull_meV_per_atom": 0, "magnetic_order": "none"}, "notes_on_the_results": {"notes": ["If it's really a metal, free electrons largely hide the infrared lines.", "A separate calculation of its harmonic spectrum, by frozen waves, found no imaginary mode at its own wavevectors.", "The remaining notes are on the crystal's structure and ground state.", "Learned potentials relaxed some other structures of this formula and put them higher, and DFT didn't calculate them, so one may still be lower."]}, "run_times": {"this_property": ["r²SCAN relaxation in a fixed cell, 6 runs (12 atoms, 504 k-points): from 13 s (2 steps) to 30 s (3 steps) on 16 vCPUs (AMD EPYC), summing to 2.3 min.", "r²SCAN DFPT Γ-point phonons with their ground state, 3 runs (12 atoms, 504 k-points): 30 to 39 min each on 16 vCPUs (AMD EPYC), summing to 1.8 h.", "Together these used 29 vCPU-hours."]}}